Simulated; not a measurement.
{"formula": "MgIrF6", "space_group": "P312", "property": "Mössbauer parameters", "of": {"nucleus": "193Ir"}, "method": {"name": "r²SCAN", "program": "dft", "known_error": "These runs use the DFT code's usual PAW data, as the ground state did."}, "notes": ["The hyperfine field rests on the calculated magnetic order, leaves out its orbital and dipolar parts, which can be as large, and isn't given as a value. It has hardly been tested at this nucleus, and may be several times off.", "Spin–orbit coupling is left out, which can move the gradients at and beside Ir. In our tests it moved some heavy elements' by next to nothing, and Bi's in Bi₂Se₃ by over half.", "The gradients are those of the magnetic state, whose order, uneven filling of the orbitals or slight distortion can give a site a gradient or an asymmetry that the structure's symmetry forbids.", "The gradient at Ir depends on how its open d shell is filled, which spin–orbit coupling, left out here, can change. In our tests on four salts of Fe with nearly degenerate d orbitals, the splittings were mostly 1.6 to 3 times too large.", "The remaining notes are on the crystal's structure and ground state.", "The magnetic orders were compared without spin–orbit coupling, which is strong on Ir, and can change which is lowest.", "r²SCAN can choose the wrong magnetic order, or give one to a crystal that really has none."], "caution": "The crystal's structure or ground state is in some doubt; see the notes after the results.", "structure": {"cell": {"a": 4.845, "c": 4.651}, "sites": [["Mg", "1a", 0, 0, 0], ["Ir", "1d", "1/3", "2/3", 0.5], ["F", "6l", 0.0136, 0.3413, 0.2513]], "relaxed_in": "r²SCAN", "starting_structure": "a calculated one from the Alexandria database"}, "values": {"sites": {"Ir": {"isomer_shift_mm_per_s": -1.82, "quadrupole_splitting_mm_per_s": 7.11, "Vzz_1e21_V_per_m2": 46.1, "asymmetry": 0, "Vzz_axis": "along c", "contact_hyperfine_field_T": null}}}, "ground_state": {"method": "r²SCAN", "program": "dft", "energy_above_hull_meV_per_atom": 15, "magnetic_order": "antiferromagnetic"}, "notes_on_the_results": {"notes": ["The parameters are for atoms at rest. Velocities are for the γ ray of 73 keV. The splitting has the sign of eQVzz, for the ground level's tabulated quadrupole moment Q of +751 mb (Stone, IAEA, INDC(NDS)-0833, 2021).", "At Ir the calculation gives a contact hyperfine field of size 47.8 T.", "By Löwdin's projections in the DFT code, Ir's d orbitals hold 6.68 electrons, and dxy + dx²−y² − (dxz + dyz)/2 − dz² is +0.63, with z along the axis of Vzz. These counts move charge from anions to cations, so they compare only between sites with like neighbours, and to about 0.03 electron. A positive imbalance makes Vzz more positive, but uneven p orbitals, which aren't counted, often outweigh it.", "The isomer shift is against Ir metal, from the density at the nucleus by a straight line that is fitted to the measured shifts of 7 sites. So few sites make the known error itself unsure, and five of them are complex ions, which we calculated in salts of our own choice.", "The remaining notes are on the crystal's structure and ground state.", "The crystal lies 15 meV per atom above another structure of this formula, one built by analogy with a form of MgRhF₆, in space group R-3.", "Without a U, the gap in r²SCAN of a compound with moments on an open d shell can be several times too narrow.", "We don't give the band gap with spin–orbit coupling, which is in doubt."]}, "run_times": {"this_property": ["r²SCAN single point with electric field gradients (16 atoms, 256 k-points, spin-polarised): 67 s on 4 vCPUs (Intel Xeon).", "r²SCAN single point (16 atoms, 256 k-points, spin-polarised): 15 s on 16 vCPUs (AMD EPYC).", "Together these used 8.5 vCPU-minutes."]}}